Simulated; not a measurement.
{"formula": "Sm5Ge3C", "space_group": "P6_3/mcm", "property": "optical response and colour of a metal", "method": {"name": "r²SCAN", "program": "our DFT code", "known_error": "In our tests on 21 metals, its reflectance near 633 nm missed the measured one by 4 percentage points in the median, but by 19 to 28 in copper, TiN and AuAl₂, and in an earlier test by 38 in VN."}, "notes": ["The spectrum is that of independent particles, without local fields or spin–orbit coupling. The free electrons' damping isn't calculated, but taken as 0.1 eV. The transitions between bands are smeared by 0.1 eV, and their lifetimes, which would smooth peaks and dips, are left out.", "A reflectance is a flat surface's at normal incidence, and the colour is that of its mirror reflection in daylight. They and ε are means over polarisations. The film is free-standing and has that mean ε, and the sunlight is AM1.5G. The sphere is far smaller than the wavelength, and a value for a range is a mean over photon energy. The dip is the lowest clear local minimum from 390 to 750 nm, and its place is only rough.", "The 4f electrons of Sm are held in the core, so every transition from or to them is missing.", "The lowest plasmon is taken as the first energy at which ε₁ rises through zero with an ε₂ under 2, or under 5 if that zero is sharp. The strongest peak of energy loss can lie far higher. Over 8 eV ε₁ often grazes zero, so the plasmon can be many eV wide, and another zero could have counted. Its energy hasn't been tested against measurement.", "The remaining notes are on the crystal's structure and ground state.", "Sm is calculated as trivalent, with its 4f electrons held in the core, so their moment and levels are left out. Its PAW file is pslibrary's, regenerated with an added f projector that was set by agreement with VASP."], "values": {"unscreened_plasma_energy_of_free_electrons_eV": 1.69, "least_unscreened_plasma_energy_over_polarisations_eV": 0.97, "polarisation_of_plasmon_and_onset": "along c", "lowest_plasmon_eV": 14.46, "interband_onset_eV": null, "reflectance_percent": {"450 nm": 42, "550 nm": 46, "633 nm": 42, "650 nm": 41}, "permittivity_at_633_nm": {"ε1": 8.5, "ε2": 14}, "dip_in_reflectance": {"wavelength_nm": 680, "reflectance_percent": 40}, "interband_ε2": {"0.5 eV": 28, "0.75 eV": 23, "1 eV": 29, "1.25 eV": 17, "1.5 eV": 16, "2 eV": 15, "3 eV": 10, "5 eV": 11}, "colour_CIELAB": {"L*": 73, "a*": -2, "b*": 4, "C*": 4}, "sunlight_absorbed_by_an_opaque_piece_percent": 54, "daylight_through_a_10_nm_film_percent": 30, "width_of_hyperbolic_range_eV": 0.0, "absorption_of_a_small_sphere_in_water_um2_per_um3": {"400 to 700 nm": 15, "700 to 1350 nm": 6.5}, "mean_interband_ε2_from_800_to_2500_nm": 22}, "structure": {"cell": {"a": 8.674, "c": 6.694}, "sites": [["Sm", "4d", "1/3", "2/3", 0], ["Sm", "6g", 0.2213, 0, 0.25], ["Ge", "6g", 0.5887, 0, 0.25], ["C", "2b", 0, 0, 0]], "relaxed_in": "r²SCAN", "starting_structure": "a calculated one from the Materials Project"}, "ground_state": {"method": "r²SCAN", "program": "our DFT code", "energy_above_hull_meV_per_atom": 63, "magnetic_order_without_4f_moments": "none"}, "notes_on_the_results": {"notes": ["The free electrons' plasma energy is 1.69 eV (1.0 across c and 2.6 along c). The plasmon is given for light polarised along c, where the crystal conducts best. That polarisation's ε₁ first rises through zero at 0.66 eV, but with an ε₂ of 19 that is too damped to count as a plasmon. The lowest zero that is sharp, or has little loss, is the plasmon at 14.46 eV.", "Up to 8 eV, the mean ε₂ of the transitions between bands has local peaks of 29 at 1.0 eV, 16 at 2.2 eV and 11 at 4.7 eV. For light polarised along c, the ε₂ of the transitions between bands is already over 1 at 0.3 eV, the lowest energy that is looked at, so no onset is given. A clear window, in which it stays under 1 just above the plasmon, is looked for only where the plasmon lies under 5 eV.", "At 633 nm, depending on the polarisation, it reflects 41% across c and 44% along c, a contrast of 3 points.", "The absorption of a small sphere of it in water has no strong, clear peak between 0.5 and 5 eV, but rises to 46 μm² per μm³ by 5 eV. The sphere's plasmon needs ε₁ near −3.5 and a small ε₂.", "From 4.47 eV to 5.11 eV, ε₁ is negative for one polarisation and positive for another, and that is the widest of several such stretches. But to count as hyperbolic it has to be larger in size than ε₂ in both, and no such range is 0.05 eV wide. Within that stretch it comes nearest at 4.96 eV, where ε is 1.5 + 11i across c and −1.9 + 9.2i along c."]}, "run_times": {"this_property": ["Our DFT code, r²SCAN single point with independent-particle optics (18 atoms, 175 k-points, 171 empty bands, k·p interpolation between the k-points): 42 min on 4 vCPUs (AMD EPYC)."]}}